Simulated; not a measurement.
{"material": "Zr₃Cu₄Si₂ on AlGaAs₂(110)", "family": "metallic compounds on III–V and II–VI semiconductors", "design": {"semiconductor": "AlGaAs2", "face": "(110)", "contact": "Zr3Cu4Si2"}, "name": "Zr₃Cu₄Si₂ on AlGaAs₂(110)", "semiconductor": "AlGaAs2", "semiconductor_face": "(110)", "contact": "Zr3Cu4Si2", "contact_structure": "relaxed from COD 1539121", "contact_space_group": "P-62m", "spin": "none, so any magnetic order is left out", "terminating_element": null, "segregated_element": null, "method": "Periodic cells of alternating semiconductor and contact, each with two interfaces and its own orientation of the contact, which takes the strain. The learned potential PET-MAD chose each cell's endings and arrangement. Our DFT code then relaxed all but the semiconductor's middle in r²SCAN (PAW, 480 eV). A barrier joins r²SCAN's Fermi level to the bulk's HSE06 band edges through the electrostatic potential in that middle, with spin–orbit coupling in the valence edge. It and the interface energy are means of the cell's two interfaces. The interface energy is against the bulk semiconductor and the strained contact, whose strain energy is the learned potential's, at the chemical potentials given, which are in the middle of any range that is left free, and against the pure element for any added atoms. That with no reservoir has each cell at the potentials that favour it least, of those that the two crystals allow with the difference between the two mixed elements held as given. A relaxation has settled once its forces are under 0.12 eV/Å and the next step promises under 0.03 eV, or once they are under 0.35 eV/Å and two steps have gained under 0.03 eV.", "check_against_measurements": {"summary": "This method failed its comparison with measurements on such contacts. Against 47 published barriers of cleanly laid contacts on III–V crystals, nearly all pure metals and two on an antimony-covered face, it was 0.30 eV off (root mean square), and 0.19 eV too low on average. The difference between two contacts on one crystal was 0.22 eV off, which is worse than the 0.17 eV of predicting none, though the difference between two semiconductors under one metal did beat that. These compounds, the ordered alloys and interface energies are unchecked. So these values are this method's, and aren't known to be a real contact's.", "properties": {}}, "notes": ["arsenic's chemical potential is against its layers as r²SCAN relaxed them, which lie much further apart than in grey arsenic", "every interface is clean and at 0 K; the search lets the outer 3 to 4 Å of each crystal mix, which for a reactive metal can take up most or all of the contact, as that may be only 11 Å thick", "the search is short and can miss the lowest arrangement, and the barriers have no image lowering or band bending", "the k-mesh is shifted to leave out the zone's centre, so states at a band's very edge aren't sampled; a negative barrier means that the Fermi level lies in the band, and its size is rough", "VASP supplied the band edges' small steps from the k-mesh to the true extrema, and the spin–orbit shift", "the two mixed elements' chemical potentials differ as the energies of formation of AlAs and GaAs do, or as nearly as the contact allows", "AlGaAs₂ is an ordered crystal, which stands for the alloy with equal parts", "a parent compound's calculated gap is 0.2 to 0.4 eV too narrow, so this crystal's is probably narrower than the real alloy's"], "caution": "Some of these results are doubtful; see the notes after them.", "electron_barrier_eV": 0.58, "hole_barrier_eV": 1.15, "hse06_band_gap_eV": 1.74, "interface_energy_J_per_m2": 0.42, "interface_energy_with_no_reservoir_J_per_m2": 1.13, "values_are": "means over the cells", "cells_without_a_result": 0, "barrier_standard_error_eV": 0.15, "barrier_standard_error_is": "from the difference between a cell's two interfaces", "chemical_potentials_against_the_elements_eV": {"Al": -0.79, "Ga": -0.45, "As": -0.45, "Zr": -0.57, "Cu": -0.42, "Si": -0.85}, "cells": [{"contact_face": "(11-20)", "contact_strains_percent": [3.4, 0.6], "area_angstrom2": 91.0, "formula": "Al28As59Cu30Ga30Si12Zr27", "electron_barrier_eV": 0.58, "hole_barrier_eV": 1.15, "interface_energy_J_per_m2": 0.42, "rough_electron_barriers_at_the_semiconductors_upper_and_lower_faces_from_the_field_in_its_middle_eV": [0.43, 0.74], "k_mesh": [4, 2, 1], "largest_force_eV_per_angstrom": 0.116, "relaxation_settled": true, "thickest_mixed_layer_angstrom": 1.5, "contact_atoms": 69, "contact_atoms_over_3.6_angstrom_from_the_semiconductors": 39, "structure_from_the_learned_potential": {"lattice_angstrom": [[8.029, 0.0, 0.0], [0.0, 11.333, 0.0], [3.995, -0.101, 41.282]], "species": ["Cu", "Cu", "Cu", "Cu", "Si", "Si", "Si", "Si", "Cu", "Cu", "Zr", "Zr", "Zr", "Zr", "Zr", "Zr", "Cu", "Cu", "Cu", "Cu", "Cu", "Cu", "As", "As", "Ga", "Ga", "Ga", "As", "As", "Zr", "Al", "Al", "As", "As", "Al", "Al", "As", "As", "As", "As", "Ga", "Ga", "As", "As", "Ga", "Ga", "Al", "Al", "Al", "Al", "As", "As", "As", "As", "Ga", "As", "Ga", "As", "Ga", "As", "Ga", "As", "Al", "Al", "Al", "Al", "As", "As", "As", "As", "Ga", "As", "Ga", "As", "Ga", "As", "Ga", "As", "Al", "Al", "Al", "Al", "As", "As", "As", "As", "Ga", "As", "Ga", "As", "Ga", "As", "Ga", "As", "Al", "Al", "Al", "Al", "As", "As", "As", "As", "Ga", "As", "Ga", "As", "Ga", "As", "Ga", "As", "As", "As", "As", "As", "Al", "Al", "Al", "Al", "Ga", "Ga", "Ga", "Ga", "As", "As", "As", "As", "Al", "Al", "As", "As", "As", "As", "Al", "Al", "Zr", "Zr", "As", "Ga", "As", "As", "Ga", "Ga", "Zr", "Zr", "Zr", "Zr", "Zr", "Zr", "Cu", "Cu", "Cu", "Cu", "Cu", "Cu", "Si", "Cu", "Cu", "Si", "Si", "Si", "Zr", "Zr", "Zr", "Zr", "Zr", "Zr", "Cu", "Cu", "Cu", "Cu", "Cu", "Cu", "Si", "Si", "Si", "Si", "Cu", "Cu", "Zr", "Zr", "Zr", "Zr", "Zr", "Zr", "Cu", "Cu"], "cartesian_positions_angstrom": [[6.032, 3.308, -18.371], [2.02, 3.308, -18.368], [6.032, 6.126, -18.32], [2.017, 6.125, -18.321], [6.013, 0.95, -17.697], [2.035, 0.95, -17.698], [6.013, 8.486, -17.694], [2.032, 8.485, -17.692], [4.025, 4.747, -17.571], [0.013, 4.751, -17.496], [8.038, 10.391, -17.185], [4.024, 10.388, -17.15], [8.039, 2.277, -16.321], [8.038, 7.21, -16.281], [4.024, 2.37, -16.24], [4.024, 7.128, -16.212], [5.994, 4.619, -16.126], [2.06, 4.623, -16.119], [6.03, 0.319, -15.417], [2.018, 0.319, -15.417], [6.036, 9.129, -15.415], [2.018, 9.128, -15.413], [1.956, 2.625, -14.436], [6.089, 2.623, -14.435], [8.037, 10.437, -14.464], [4.024, 10.424, -14.446], [4.027, 5.003, -14.347], [1.935, 6.926, -14.232], [6.11, 6.932, -14.23], [8.036, 4.832, -14.204], [1.998, 8.327, -12.117], [6.042, 8.327, -12.117], [8.035, 9.769, -12.115], [4.02, 9.736, -12.107], [2.01, 2.992, -11.98], [6.033, 2.992, -11.979], [4.022, 4.343, -11.957], [8.037, 4.346, -11.67], [2.018, 1.363, -10.146], [6.022, 1.362, -10.146], [4.019, 11.265, -10.136], [8.034, 11.279, -10.13], [2.014, 7.117, -9.984], [6.024, 7.117, -9.984], [4.019, 5.734, -9.95], [8.034, 5.77, -9.755], [2.019, 2.777, -8.072], [6.014, 2.777, -8.072], [6.016, 8.542, -8.005], [2.017, 8.542, -8.005], [8.031, 9.934, -8.054], [4.016, 9.943, -8.048], [4.016, 4.208, -8.037], [0.002, 4.178, -7.945], [8.029, 0.0, -6.022], [6.022, 7.089, -6.022], [8.029, 5.667, -6.022], [6.022, 1.422, -6.022], [4.015, 0.0, -6.022], [2.007, 7.089, -6.022], [4.015, 5.667, -6.022], [2.007, 1.422, -6.022], [6.022, 8.5, -4.015], [6.022, 2.833, -4.015], [2.007, 8.5, -4.015], [2.007, 2.833, -4.015], [8.029, 9.911, -4.015], [8.029, 4.245, -4.015], [4.015, 9.911, -4.015], [4.015, 4.245, -4.015], [8.029, 0.0, -2.007], [6.022, 7.089, -2.007], [8.029, 5.667, -2.007], [6.022, 1.422, -2.007], [4.015, 0.0, -2.007], [2.007, 7.089, -2.007], [4.015, 5.667, -2.007], [2.007, 1.422, -2.007], [6.022, 8.5, 0.0], [6.022, 2.833, 0.0], [2.007, 8.5, 0.0], [2.007, 2.833, 0.0], [8.029, 9.911, 0.0], [8.029, 4.245, 0.0], [4.015, 9.911, 0.0], [4.015, 4.245, 0.0], [8.029, 0.0, 2.007], [6.022, 7.089, 2.007], [8.029, 5.667, 2.007], [6.022, 1.422, 2.007], [4.015, 0.0, 2.007], [2.007, 7.089, 2.007], [4.015, 5.667, 2.007], [2.007, 1.422, 2.007], [6.022, 8.5, 4.015], [6.022, 2.833, 4.015], [2.007, 8.5, 4.015], [2.007, 2.833, 4.015], [8.029, 9.911, 4.015], [8.029, 4.245, 4.015], [4.015, 9.911, 4.015], [4.015, 4.245, 4.015], [8.029, 0.0, 6.022], [6.022, 7.089, 6.022], [8.029, 5.667, 6.022], [6.022, 1.422, 6.022], [4.015, 0.0, 6.022], [2.007, 7.089, 6.022], [4.015, 5.667, 6.022], [2.007, 1.422, 6.022], [4.007, 9.891, 7.988], [-0.001, 9.891, 7.988], [4.005, 4.233, 8.045], [0.004, 4.233, 8.046], [6.018, 8.516, 8.003], [2.003, 8.499, 8.028], [6.02, 2.824, 8.049], [2.005, 2.81, 8.049], [3.983, 5.785, 9.946], [0.021, 5.785, 9.947], [4.021, 11.242, 9.993], [8.016, 11.241, 9.995], [6.018, 7.132, 10.002], [2.004, 7.198, 10.09], [6.019, 1.33, 10.135], [2.003, 1.304, 10.137], [2.001, 3.107, 11.838], [6.017, 3.135, 11.844], [3.995, 4.438, 11.911], [0.011, 4.44, 11.914], [4.034, 9.706, 11.999], [8.0, 9.704, 12.0], [6.017, 8.139, 12.244], [2.006, 8.212, 12.415], [6.009, 11.542, 12.97], [1.992, 11.535, 12.979], [6.005, 6.495, 14.166], [1.99, 6.389, 14.189], [6.009, 2.613, 14.266], [1.994, 2.635, 14.273], [8.007, 10.34, 14.49], [4.007, 10.34, 14.489], [4.039, 4.593, 14.683], [7.977, 4.595, 14.686], [4.003, 7.789, 15.536], [8.01, 7.789, 15.538], [3.996, 1.403, 15.638], [-0.003, 1.402, 15.638], [1.992, 10.292, 15.798], [6.007, 10.296, 15.805], [1.995, 5.986, 16.664], [6.01, 5.983, 16.721], [6.012, 3.236, 16.76], [1.998, 3.241, 16.763], [1.994, 8.37, 17.347], [4.003, 4.614, 17.362], [8.018, 4.613, 17.364], [6.008, 8.393, 17.361], [6.009, 0.809, 17.45], [1.995, 0.807, 17.454], [3.999, 10.26, 17.935], [8.022, 10.26, 17.933], [8.017, 2.295, 18.701], [4.002, 2.295, 18.702], [8.02, 6.939, 18.675], [3.999, 6.938, 18.676], [1.998, 4.63, 18.963], [6.009, 4.615, 18.975], [1.997, 8.853, 19.742], [6.012, 8.852, 19.741], [1.996, 0.354, 19.784], [6.011, 0.353, 19.781], [1.996, 6.47, 20.544], [6.008, 6.469, 20.54], [1.996, 2.76, 20.538], [6.009, 2.755, 20.542], [8.019, 10.269, 20.549], [4.005, 10.269, 20.556], [8.018, 4.612, 21.103], [4.003, 4.611, 21.125], [8.016, 7.914, 21.784], [4.004, 7.915, 21.786], [8.02, 1.301, 21.781], [4.003, 1.301, 21.779], [1.99, 10.278, 22.028], [6.018, 10.278, 22.028]]}, "structure_relaxed_in_r2scan": {"lattice_angstrom": [[8.029, 0.0, 0.0], [0.0, 11.333, 0.0], [3.994, -0.126, 41.272]], "species": ["Cu", "Cu", "Cu", "Cu", "Si", "Si", "Si", "Si", "Cu", "Cu", "Zr", "Zr", "Zr", "Zr", "Zr", "Zr", "Cu", "Cu", "Cu", "Cu", "Cu", "Cu", "As", "As", "Ga", "Ga", "Ga", "As", "As", "Zr", "Al", "Al", "As", "As", "Al", "Al", "As", "As", "As", "As", "Ga", "Ga", "As", "As", "Ga", "Ga", "Al", "Al", "Al", "Al", "As", "As", "As", "As", "Ga", "As", "Ga", "As", "Ga", "As", "Ga", "As", "Al", "Al", "Al", "Al", "As", "As", "As", "As", "Ga", "As", "Ga", "As", "Ga", "As", "Ga", "As", "Al", "Al", "Al", "Al", "As", "As", "As", "As", "Ga", "As", "Ga", "As", "Ga", "As", "Ga", "As", "Al", "Al", "Al", "Al", "As", "As", "As", "As", "Ga", "As", "Ga", "As", "Ga", "As", "Ga", "As", "As", "As", "As", "As", "Al", "Al", "Al", "Al", "Ga", "Ga", "Ga", "Ga", "As", "As", "As", "As", "Al", "Al", "As", "As", "As", "As", "Al", "Al", "Zr", "Zr", "As", "Ga", "As", "As", "Ga", "Ga", "Zr", "Zr", "Zr", "Zr", "Zr", "Zr", "Cu", "Cu", "Cu", "Cu", "Cu", "Cu", "Si", "Cu", "Cu", "Si", "Si", "Si", "Zr", "Zr", "Zr", "Zr", "Zr", "Zr", "Cu", "Cu", "Cu", "Cu", "Cu", "Cu", "Si", "Si", "Si", "Si", "Cu", "Cu", "Zr", "Zr", "Zr", "Zr", "Zr", "Zr", "Cu", "Cu"], "cartesian_positions_angstrom": [[6.022, 3.32, -18.362], [2.023, 3.318, -18.359], [6.022, 6.157, -18.33], [2.023, 6.158, -18.33], [6.013, 0.958, -17.675], [2.032, 0.957, -17.678], [6.014, 8.509, -17.676], [2.032, 8.51, -17.676], [4.023, 4.767, -17.579], [0.008, 4.77, -17.496], [8.037, 10.404, -17.166], [4.023, 10.412, -17.151], [8.037, 2.33, -16.34], [8.038, 7.184, -16.308], [4.023, 2.377, -16.24], [4.023, 7.174, -16.242], [6.005, 4.66, -16.125], [2.042, 4.661, -16.124], [6.034, 0.338, -15.403], [2.011, 0.338, -15.405], [6.031, 9.12, -15.401], [2.014, 9.12, -15.401], [1.94, 2.626, -14.422], [6.105, 2.626, -14.421], [8.037, 10.435, -14.453], [4.022, 10.437, -14.45], [4.025, 4.966, -14.393], [1.941, 6.869, -14.253], [6.105, 6.869, -14.253], [8.039, 4.821, -14.136], [1.992, 8.319, -12.145], [6.048, 8.319, -12.145], [8.035, 9.768, -12.094], [4.02, 9.721, -12.102], [2.015, 2.997, -11.982], [6.027, 2.997, -11.981], [4.021, 4.356, -11.974], [8.036, 4.292, -11.592], [2.027, 1.352, -10.144], [6.012, 1.352, -10.144], [4.019, 11.245, -10.14], [8.034, 11.282, -10.133], [2.017, 7.121, -9.99], [6.02, 7.121, -9.99], [4.019, 5.728, -9.966], [8.033, 5.787, -9.752], [2.021, 2.778, -8.084], [6.013, 2.778, -8.084], [6.018, 8.544, -8.015], [2.015, 8.544, -8.015], [8.032, 9.943, -8.047], [4.017, 9.944, -8.038], [4.017, 4.217, -8.032], [0.002, 4.186, -7.941], [8.029, 0.0, -6.022], [6.022, 7.089, -6.022], [8.029, 5.667, -6.022], [6.022, 1.422, -6.022], [4.015, 0.0, -6.022], [2.007, 7.089, -6.022], [4.015, 5.667, -6.022], [2.007, 1.422, -6.022], [6.022, 8.5, -4.015], [6.022, 2.833, -4.015], [2.007, 8.5, -4.015], [2.007, 2.833, -4.015], [8.029, 9.911, -4.015], [8.029, 4.245, -4.015], [4.015, 9.911, -4.015], [4.015, 4.245, -4.015], [8.029, 0.0, -2.007], [6.022, 7.089, -2.007], [8.029, 5.667, -2.007], [6.022, 1.422, -2.007], [4.015, 0.0, -2.007], [2.007, 7.089, -2.007], [4.015, 5.667, -2.007], [2.007, 1.422, -2.007], [6.022, 8.5, 0.0], [6.022, 2.833, 0.0], [2.007, 8.5, 0.0], [2.007, 2.833, 0.0], [8.029, 9.911, 0.0], [8.029, 4.245, 0.0], [4.015, 9.911, 0.0], [4.015, 4.245, 0.0], [8.029, 0.0, 2.007], [6.022, 7.089, 2.007], [8.029, 5.667, 2.007], [6.022, 1.422, 2.007], [4.015, 0.0, 2.007], [2.007, 7.089, 2.007], [4.015, 5.667, 2.007], [2.007, 1.422, 2.007], [6.022, 8.5, 4.015], [6.022, 2.833, 4.015], [2.007, 8.5, 4.015], [2.007, 2.833, 4.015], [8.029, 9.911, 4.015], [8.029, 4.245, 4.015], [4.015, 9.911, 4.015], [4.015, 4.245, 4.015], [8.029, 0.0, 6.022], [6.022, 7.089, 6.022], [8.029, 5.667, 6.022], [6.022, 1.422, 6.022], [4.015, 0.0, 6.022], [2.007, 7.089, 6.022], [4.015, 5.667, 6.022], [2.007, 1.422, 6.022], [4.008, 9.896, 7.985], [0.003, 9.896, 7.985], [4.007, 4.257, 8.037], [0.003, 4.257, 8.037], [6.02, 8.512, 8.028], [2.005, 8.493, 8.046], [6.02, 2.848, 8.035], [2.005, 2.835, 8.038], [3.985, 5.793, 9.96], [0.02, 5.793, 9.961], [4.022, 11.28, 9.989], [8.018, 11.279, 9.991], [6.017, 7.145, 10.034], [2.002, 7.204, 10.104], [6.02, 1.351, 10.048], [2.005, 1.343, 10.071], [1.998, 3.104, 11.838], [6.014, 3.101, 11.82], [4.002, 4.41, 11.903], [-0.005, 4.411, 11.904], [4.025, 9.715, 11.97], [8.009, 9.712, 11.973], [6.016, 8.169, 12.298], [2.005, 8.216, 12.459], [6.012, 11.541, 12.978], [1.995, 11.575, 12.967], [6.01, 6.494, 14.182], [1.995, 6.391, 14.199], [6.01, 2.617, 14.256], [1.996, 2.661, 14.29], [8.018, 10.283, 14.476], [3.997, 10.283, 14.474], [4.06, 4.575, 14.704], [7.962, 4.576, 14.707], [4.023, 7.779, 15.562], [7.995, 7.779, 15.562], [3.991, 1.37, 15.595], [0.0, 1.371, 15.595], [1.994, 10.297, 15.824], [6.007, 10.306, 15.83], [1.994, 5.966, 16.681], [6.01, 5.959, 16.768], [6.011, 3.219, 16.778], [1.995, 3.227, 16.794], [1.995, 8.376, 17.339], [4.002, 4.594, 17.374], [8.017, 4.594, 17.381], [6.008, 8.406, 17.374], [6.009, 0.799, 17.436], [1.996, 0.815, 17.444], [3.984, 10.26, 17.997], [8.034, 10.259, 17.993], [8.011, 2.27, 18.692], [4.008, 2.273, 18.692], [8.024, 6.93, 18.671], [3.995, 6.926, 18.669], [2.001, 4.622, 18.964], [6.004, 4.606, 18.981], [1.995, 8.843, 19.745], [6.008, 8.848, 19.753], [1.995, 0.359, 19.782], [6.01, 0.359, 19.778], [1.996, 6.466, 20.536], [6.008, 6.468, 20.532], [1.996, 2.754, 20.529], [6.008, 2.748, 20.538], [8.017, 10.272, 20.571], [4.001, 10.267, 20.582], [8.017, 4.607, 21.074], [4.003, 4.607, 21.104], [8.015, 7.918, 21.79], [4.003, 7.909, 21.795], [8.02, 1.299, 21.791], [3.998, 1.298, 21.788], [1.99, 10.27, 22.04], [6.014, 10.271, 22.039]]}}], "notes_on_the_results": {"notes": ["in its cell the two crystals have mixed, so the interface isn't abrupt: the barrier there is that of the mixed layer found, and not of the contact's own crystal and face, and the interface energy includes the heat of that reaction, as far as this thin cell and short search let it go", "the search could add or remove atoms at the chemical potentials given, as if from a reservoir, and the interface energy includes what that gained; had the two crystals been their only source, with pure elements left over or the alloy's proportions shifted, the same cells would give 1.13 J/m², or less if those elements reacted in turn"]}, "run_times": ["structure search with the learned potential PET-MAD (186 atoms): 908 s on 16 vCPUs (AMD EPYC).", "r²SCAN relaxation in our DFT code (186 atoms): 245 s on 16 vCPUs (AMD EPYC).", "r²SCAN single point in our DFT code (186 atoms): 686 s on 60 vCPUs (Intel Xeon)."]}